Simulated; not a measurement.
{"formula": "Bi2SiO5", "space_group": "Cmc2_1", "property": "point defect", "of": {"defect": "F on O's site", "site": ["O", "8b", 0.2512, 0.4864, 0.2248]}, "method": {"name": "r²SCAN supercell at one k-point, searched from several starting structures in PBEsol, corrected for its size, and set against HSE06's band edges", "program": "VASP 6.6.1, with our DFT code for the band edges and the permittivity, and pydefect 0.10.1 for the correction", "known_error": "Twenty donors' levels were 0.15 eV from measured ones on average, but the seven deeper than 0.1 eV were 0.4 off and the worst 1.4; formation energies were 0.5 eV off for Schottky and Frenkel pairs, nearly all in halides, and a like calculation of neutral oxygen vacancies was 0.8 eV off."}, "notes": ["Charges from +1 to −1 were calculated, in a supercell of 64 atoms whose images lie 9.7 Å apart. There, at one mean-value k-point, away from Γ, VASP relaxed twelve defect structures with PBEsol, and then, with r²SCAN, the best at each charge that the defect held. A relaxation stops, often at its first step in the second functional, once it is predicted to gain under 4 meV more in the first or 8 meV in the second, and that gain is counted. One that runs out of steps may have up to 50 meV left. The size correction (after Kumagai and Oba) uses a static permittivity of 16 to 46 by axis. Of three sites it is on the one that is lowest at a charge of +1, by 0.33 and 1.76 eV in PBEsol. Its other charges were started only there, and on another site its levels may differ.", "The remaining notes are on the crystal's structure and ground state.", "With spin–orbit coupling a gap in r²SCAN is usually too narrow, so it needn't be nearer the real one than the gap without."], "caution": "Some of these results are doubtful; see the notes after them.", "structure": {"cell": {"a": 15.236, "b": 5.49, "c": 5.34}, "sites": [["Bi", "8b", 0.1654, 0.2186, 0], ["Si", "4a", 0, 0.3223, 0.4382], ["O", "4a", 0, 0.4777, 0.7036], ["O", "8b", 0.0909, 0.1741, 0.4179], ["O", "8b", 0.2512, 0.4864, 0.2248]], "relaxed_in": "r²SCAN", "starting_structure": "a calculated one from the Materials Project"}, "values": {"host_band_gap_eV": 4.02, "stable_charges": [1, 0, -1], "transition_levels": [{"charges": "+1/0", "above_valence_band_eV": 3.59, "below_conduction_band_eV": 0.43, "kind": "electron localised at the defect"}, {"charges": "0/-1", "above_valence_band_eV": null, "below_conduction_band_eV": null}], "formation_energy_with_fermi_level_at_valence_band_top_eV": {"+1": -1.97, "0": 1.62, "-1": 5.32}, "formation_energy_with_fermi_level_in_mid_gap_eV": 0.04, "growth_for_these_energies": {"favours_the_defect": "most", "chemical_potentials_from_elements_at_0_K_eV": {"F": -3.67, "O": -2.17}, "in_equilibrium_with": ["the phases into which the crystal would decompose, in its place", "elemental Bi", "solid Bi₄Si₃O₁₂ from the Materials Project", "solid BiOF from the Materials Project"]}, "unpaired_electrons": {"+1": 0, "0": 1, "-1": 0}, "capture_of_a_carrier": {"charge_before": 0, "captures": "hole", "zero_phonon_line_eV": 3.59, "relaxation_energy_eV": 1.32, "mean_phonon_energy_meV": 42, "huang_rhys_factor": 31.8, "classical_barrier_to_nonradiative_capture_eV": 0.98, "emission_peak_if_radiative_eV": 2.27, "emission_width_at_300_K_eV": 0.68}}, "ground_state": {"method": "r²SCAN", "program": "our DFT code", "energy_above_hull_meV_per_atom": 11, "magnetic_order": "none"}, "notes_on_the_results": {"notes": ["Aligned by the mean electrostatic potential, HSE06's valence-band top lies 0.55 eV below r²SCAN's, and its conduction-band bottom 0.20 eV above r²SCAN's, whose gap is 3.27 eV with the supercell's settings. These values leave out spin–orbit coupling, which narrows the ground state's gap by 0.35 eV. Unless it is said below, a deep level stays put while those edges move, so its depth changes by that edge's shift.", "At the level (+1/0) the electron is localised on a single Bi (one with 1 F and 5 O neighbours). Its energy is taken from the orbital that it fills, in the distorted cell with that orbital empty, since r²SCAN would spread it out, and moves with the conduction-band bottom from r²SCAN to HSE06. The level (0/−1) isn't settled, since if the localised electron comes out too deep, it comes out too near the conduction band. The crossing (+1/−1) doesn't depend on that, and lies 3.65 eV above the valence-band top.", "At a charge of +1, it has 4 Bi at 2.29 to 2.68 Å and 5 O at 2.60 to 2.78 Å, where O had 4 Bi at 2.16 to 2.55 Å and 5 O at 2.67 to 2.81 Å. At a charge of −1, it has 2 Bi at 2.25 to 2.32 Å and 3 O at 2.64 to 2.73 Å, where O had 4 Bi at 2.16 to 2.55 Å and 1 O at 2.67 Å, and lies 1.2 Å off the site. At a charge of 0 the defect has the localised electron. 63% of its orbital is on one Bi. The Bi's 5 bonds to O, of 2.22 to 2.56 Å, change by between −0.06 and +0.14 Å, and its bond to F, of 2.29 Å, lengthens by 0.50 Å.", "These energies put the crystal 11 meV per atom above its competing phases of other formulas, which is within the functional's error, so it is taken as level with them, which narrows the chemical potentials' range or fixes them.", "At a charge of 0 the defect can capture a hole from the valence-band top, which frees 3.59 eV. The atoms then move, by 5.0 amu^½ Å in mass-weighted distance, and give 1.32 eV to phonons, so the emission peaks at 2.27 eV. Of that relaxation, 0.37 eV is the correction for the cell's size, mostly for the ions' polarisation beyond it. The motion and its forces are only those within the cell. By the forces that set off that motion, the phonons' mean energy is 42 meV, and so the Huang–Rhys factor is 32. That makes the band 0.55 eV wide at half its height in the cold, and 0.68 eV at 300 K. The two states' parabolas cross 0.98 eV up, which is the classical barrier to capture without light. Any error in HSE06's gap passes into these energies. Stiff modes rule the phonons' mean energy, so the Huang–Rhys factor is a lower bound. The hole is taken from its band's edge, though by this method it first traps itself in this crystal, by 0.32 eV, which would lower the zero-phonon line by as much. In our tests in GaN, this method's emission peaks were 0.15 to 0.9 eV too low.", "These numbers aren't settled, and are only for information. Counted from the valence-band top, the runs put the level (0/−1) at 3.70 eV.", "F₂ and O₂ are taken as no richer than at 1000 K and 1 bar, and all else is at 0 K. With the Fermi level less than 1.97 eV above the valence-band top its energy is below zero, so it would form until it had pushed the Fermi level back.", "The charge 0 is stable by only 0.06 eV, which is within this method's error, so it may not be stable at all. Only the nearest neighbours are listed, so longer bonds may be left out. In such a compound of Bi, HSE06's gap may be too wide as well as too narrow, and the levels' depths err with it. The edges' error also passes into the formation energies of charged states, and of those with a shallow or localised carrier.", "The remaining notes are on the crystal's structure and ground state.", "Without spin–orbit coupling, a wide gap in r²SCAN of an oxide of Bi is typically within about 10% of the measured edge of absorption."]}, "run_times": {"this_property": ["Our DFT code, HSE06 single point (16 atoms, 24 k-points): 20 s on 16 vCPUs (AMD EPYC).", "Our DFT code, r²SCAN single point with band energies (16 atoms, 100 k-points, bands at 4 k-points): 19 s on 4 vCPUs (AMD EPYC).", "Our DFT code, r²SCAN DFPT Γ-point phonons, permittivity and Born charges with their ground state (16 atoms, 36 k-points, 36-point k-mesh for the density and further k-points of its own for the field's response): 72 s on 4 vCPUs (AMD EPYC 9R05).", "Our DFT code, r²SCAN DFPT Γ-point phonons with their ground state (16 atoms, 200 k-points): 54 s on 16 vCPUs (AMD EPYC).", "pydefect, finite-size charge corrections, 15 runs: 2 to 5 s each on 4 vCPUs, summing to 52 s.", "Its runs, timed or not, include those on the perfect crystal, and any on an element, but not those behind its hull of competing phases."]}}